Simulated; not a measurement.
{"formula": "BaRuO3", "space_group": "R-3m", "property": "a calculation that gave no result", "of": {"calculation": "the electrons' response", "settings": {"functional": "hse06"}}, "method": {"name": "the electrons' response in HSE06, for the crystal as relaxed in r²SCAN", "program": "dft"}, "notes": ["The remaining notes are on the crystal's structure and ground state.", "A real form can lie above another if it is made at high pressure or temperature. DFT can also misrank two forms, as r²SCAN puts rutile above anatase, and hcp Co above bcc.", "r²SCAN can choose the wrong magnetic order, or give one to a crystal that really has none."], "caution": "The crystal's structure or ground state is in some doubt; see the notes after the results.", "structure": {"cell": {"a": 5.755, "c": 21.702}, "sites": [["Ba", "3a", 0, 0, 0], ["Ba", "6c", 0, 0, 0.2191], ["Ru", "3b", 0, 0, 0.5], ["Ru", "6c", 0, 0, 0.3837], ["O", "9e", 0.5, 0, 0], ["O", "18h", 0.1554, 0.8446, 0.5598]], "relaxed_in": "r²SCAN", "starting_structure": "a calculated one from the Materials Project"}, "ground_state": {"method": "r²SCAN", "program": "dft", "energy_above_hull_meV_per_atom": 6, "magnetic_order": "antiferromagnetic"}, "notes_on_the_results": {"notes": ["The electrons, or their response, did not reach self-consistency.", "The remaining notes are on the crystal's structure and ground state.", "The crystal lies 6 meV per atom above another structure of this formula, one from the Materials Project in space group P6_3/mmc.", "Without a U, the gap in r²SCAN of a compound with moments on an open d shell can be several times too narrow.", "The ground state leaves out spin–orbit coupling, which is strong on Ru, and can change or remove the moments, and with them the order and any gap."]}, "run_times": {"this_calculation": ["HSE06 single point (15 atoms, 49 k-points, spin-polarised): 1.7 min on 16 vCPUs (AMD EPYC).", "HSE06 DFPT permittivity and Born charges with their ground state, stopped by an error, 2 runs (15 atoms, 49 k-points, spin-polarised): 7.4 to 7.7 min each on 16 vCPUs (AMD EPYC).", "Together these used 4.5 vCPU-hours."]}}